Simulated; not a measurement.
{"series": "CH2C(O)CHCCHC* → CCHCCHCO* + CH2*, on the clean faces of conductors", "what_changes": "the face", "about": "These values are gathered from the members' own records, and the series may have further members that aren't given here. A pair of members is compared in the methods that have both. The methods disagree on it if two put it in opposite orders, each by more than any stated margin, and it's otherwise too close to tell if one is within that margin. Signs are counted likewise. A percentage is null where the mean size is within the margin. Agreement between methods doesn't show that they're right.", "quantities": [{"quantity": "the reaction's energy, in eV", "methods_and_checks": ["Plane-wave PAW DFT. rev-vdW-DF2 made the structures and vibrations, from starts that learned potentials proposed, and r²SCAN+rVV10, optB88-vdW and RPBE are single points on those structures. optB88-vdW is close kin to rev-vdW-DF2, so their agreement shows little, and RPBE has no dispersion, so it binds large fragments too weakly. A star marks what is adsorbed. Each fragment is alone in its cell on a clean face, where a film that grows is crowded and rough. Energies are electronic, with no zero-point energy unless they say so. Against 9 binding energies of H, O and small molecules on Ru, Rh and Ir, derived from measurements, the mean absolute error was 0.33 eV (29% of the mean size) in rev-vdW-DF2, 0.49 (43%) in r²SCAN+rVV10, 0.33 (29%) in optB88-vdW and 0.29 (25%) in RPBE. In rev-vdW-DF2, all of them were too strong. RPBE's error is mostly that of NH₃ and two alkanes, which it binds too weakly or not at all. In rev-vdW-DF2, 7 differences between them of over 0.2 eV (0.61 on average) were 25% off, and 100% had the right sign. So rev-vdW-DF2 missed our pass mark (0.2 eV and 25%, with differences under 50% off and 85% right in sign). Trends between faces are barely tested. No measured case had a halogen, a precursor or a large ligand, or was on Mo or a compound."], "members": [{"member": "Ir(111)", "rev-vdW-DF2": 0.21, "r²SCAN+rVV10": 0.32, "optB88-vdW": 0.2, "RPBE": -0.04}, {"member": "Rh(111)", "rev-vdW-DF2": 0.2, "r²SCAN+rVV10": 0.15, "optB88-vdW": 0.34, "RPBE": 0.26}], "agreement": {"margin": 0.05, "all methods but RPBE": {"on_each_member's_sign": {"agree": 2, "disagree": 0}, "on_each_pair's_order": {"agree": 0, "disagree": 1}}, "all methods": {"on_each_member's_sign": {"agree": 1, "disagree": 0, "too_close_to_tell": 1}, "on_each_pair's_order": {"agree": 0, "disagree": 1}}, "r²SCAN+rVV10 against rev-vdW-DF2": {"on_each_member's_sign": {"agree": 2, "disagree": 0}, "on_each_pair's_order": {"agree": 0, "disagree": 0, "too_close_to_tell": 1}, "mean_difference": 0.03, "mean_absolute_difference_as_percent_of_the_mean_size": 39.0, "mean_absolute_difference_in_changes_between_members_as_percent_of_their_mean_size": null}, "optB88-vdW against rev-vdW-DF2": {"on_each_member's_sign": {"agree": 2, "disagree": 0}, "on_each_pair's_order": {"agree": 0, "disagree": 0, "too_close_to_tell": 1}, "mean_difference": 0.065, "mean_absolute_difference_as_percent_of_the_mean_size": 36.6, "mean_absolute_difference_in_changes_between_members_as_percent_of_their_mean_size": null}, "RPBE against rev-vdW-DF2": {"on_each_member's_sign": {"agree": 1, "disagree": 0, "too_close_to_tell": 1}, "on_each_pair's_order": {"agree": 0, "disagree": 0, "too_close_to_tell": 1}, "mean_difference": -0.095, "mean_absolute_difference_as_percent_of_the_mean_size": 75.6, "mean_absolute_difference_in_changes_between_members_as_percent_of_their_mean_size": null}}}, {"quantity": "the barrier, as the rise from the reactants to the highest of them, the top and the products, in eV", "methods_and_checks": ["Plane-wave PAW DFT. rev-vdW-DF2 made the structures and vibrations, from starts that learned potentials proposed, and r²SCAN+rVV10, optB88-vdW and RPBE are single points on those structures. optB88-vdW is close kin to rev-vdW-DF2, so their agreement shows little, and RPBE has no dispersion, so it binds large fragments too weakly. A star marks what is adsorbed. Each fragment is alone in its cell on a clean face, where a film that grows is crowded and rough. Energies are electronic, with no zero-point energy unless they say so. Against 15 barriers of small molecules on Ru, Rh, Ir and NiAl, derived from measurements (three are those of functionals that match molecular beams, one of them RPBE), the mean absolute error was 0.41 eV (46% of the mean size) in rev-vdW-DF2, 0.50 (55%) in r²SCAN+rVV10, 0.35 (39%) in optB88-vdW and 0.16 (18%) in RPBE. On average rev-vdW-DF2 put the 7 from the gas 0.56 eV (77%) too low, the 5 splittings on the surface 0.29 eV (31%) too low and the 3 recombinations 0.28 eV (22%) too high. In rev-vdW-DF2, 29 differences between them of over 0.2 eV (0.87 on average) were 58% off, and 86% had the right sign. So rev-vdW-DF2 missed our pass mark (0.2 eV and 25%, with differences under 50% off and 85% right in sign). RPBE met it. Trends between faces are barely tested. No measured case had a halogen, a precursor or a large ligand, or was on Mo or a silicide."], "members": [{"member": "Ir(111)", "rev-vdW-DF2": 1.19, "r²SCAN+rVV10": 1.37, "optB88-vdW": 1.23, "RPBE": 1.06}, {"member": "Rh(111)", "rev-vdW-DF2": 1.11, "r²SCAN+rVV10": 1.23, "optB88-vdW": 1.15, "RPBE": 1.0}], "agreement": {"margin": 0.05, "all methods but RPBE": {"on_each_member's_sign": {"agree": 2, "disagree": 0}, "on_each_pair's_order": {"agree": 1, "disagree": 0}}, "all methods": {"on_each_member's_sign": {"agree": 2, "disagree": 0}, "on_each_pair's_order": {"agree": 1, "disagree": 0}}, "r²SCAN+rVV10 against rev-vdW-DF2": {"on_each_member's_sign": {"agree": 2, "disagree": 0}, "on_each_pair's_order": {"agree": 1, "disagree": 0}, "mean_difference": 0.15, "mean_absolute_difference_as_percent_of_the_mean_size": 13.0, "mean_absolute_difference_in_changes_between_members_as_percent_of_their_mean_size": 75.0}, "optB88-vdW against rev-vdW-DF2": {"on_each_member's_sign": {"agree": 2, "disagree": 0}, "on_each_pair's_order": {"agree": 1, "disagree": 0}, "mean_difference": 0.04, "mean_absolute_difference_as_percent_of_the_mean_size": 3.5, "mean_absolute_difference_in_changes_between_members_as_percent_of_their_mean_size": 0.0}, "RPBE against rev-vdW-DF2": {"on_each_member's_sign": {"agree": 2, "disagree": 0}, "on_each_pair's_order": {"agree": 1, "disagree": 0}, "mean_difference": -0.12, "mean_absolute_difference_as_percent_of_the_mean_size": 10.4, "mean_absolute_difference_in_changes_between_members_as_percent_of_their_mean_size": 25.0}}}]}